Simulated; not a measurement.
{"formula": "BaCoRuGe2", "space_group": "I-4m2", "property": "Bader charges", "method": {"name": "r²SCAN, with Bader's analysis of the density", "program": "our DFT code", "known_error": "In our tests on over 100 crystals, our DFT code's and VASP's mean charges of an element differed by 0.01 e in the median, and by about 0.3 e at most, in perchlorates, where our DFT code's match a calculation with all the electrons."}, "notes": ["A Bader charge is not an oxidation state: in a salt it's usually smaller, and in an alloy it also counts how the atoms share the space.", "Our own script averages the atoms' charges, and gives any maximum of the density on a bond between two like atoms of a non-metal or metalloid to those atoms.", "Electrons between the atoms, as in an electride, count as an atom's unless the density has a maximum there.", "The remaining notes are on the crystal's structure and ground state.", "r²SCAN puts the magnetic metals Cr, Fe and Co too low in energy beside many of their compounds, so one that has been made can seem unstable, most of all where that element is among its competing phases."], "caution": "The crystal's structure or ground state is in some doubt; see the notes after the results.", "structure": {"cell": {"a": 4.185, "c": 11.68}, "sites": [["Ba", "2a", 0, 0, 0], ["Co", "2c", 0, 0.5, 0.25], ["Ru", "2d", 0, 0.5, 0.75], ["Ge", "4e", 0, 0, 0.346]], "relaxed_in": "r²SCAN", "starting_structure": "a calculated one from the Alexandria database"}, "values": {"mean_charges_e": {"Ba": 1.28, "Co": -0.12, "Ru": -0.52, "Ge": -0.32}, "mean_basin_volumes_Å3": {"Ba": 25.8, "Co": 14.7, "Ru": 19.8, "Ge": 21.0}}, "ground_state": {"method": "r²SCAN", "program": "our DFT code", "energy_above_hull_meV_per_atom": 53, "magnetic_order": "antiferromagnetic", "kind_of_order_is_decided_in_this_method": false}, "notes_on_the_results": {"notes": ["The remaining notes are on the crystal's structure and ground state.", "The magnetic order is undecided, since the lowest states are too close to rank with confidence. Only some starts reach its moments, and DFT often gives such a metal moments that the real one lacks, so this one's may not be real."]}, "run_times": {"this_property": ["Our DFT code, r²SCAN single point with Bader charges (10 atoms, 576 k-points, spin-polarised): 80 s on 16 vCPUs (AMD EPYC)."]}}